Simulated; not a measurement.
{"formula": "KZn(HPO4)(H2PO4)·H2O", "space_group": "P-1", "property": "surface energy and band edges", "of": {"face": "(1 0 0)", "termination": "H, with O (out of HO2) at 0.12 Å, HO (out of HO2) at 0.46 Å and HO at 0.74 Å beneath it as cut"}, "method": {"name": "r²SCAN on a slab, with HSE06 for the band edges that are marked so", "program": "dft", "known_error": "In our tests on ten faces, ionisation energies were on average 0.4 eV off in HSE06 and 0.8 in r²SCAN, and up to 1.1 and 1.7 too low (MgO), and seven faces' affinities 0.3 and 0.4 eV off on average, and up to 0.9 and 1.2; the surface energy is untested."}, "notes": ["The band edges are the crystal's own, and leave out the face's states in the gap.", "The cut isn't flat, but goes round some atoms.", "The cut breaks 3.6 K–O (3.07 Å) and 3.6 Zn–O (1.92 Å) bonds per nm², besides 7.2 H···O (1.75 to 1.89 Å) hydrogen bonds, for the two new faces together.", "The slab is bare and stoichiometric. A learned potential (PET-OMat) chose its cut and starting positions, from which r²SCAN relaxed it, with its middle held. A reconstruction may have been missed.", "The remaining notes are on the crystal's structure and ground state.", "The gap in r²SCAN is typically 20 to 30% too narrow, by our tests."], "caution": "Some of these results are doubtful; see the notes after them.", "structure": {"cell": {"a": 7.576, "b": 7.809, "c": 7.928, "alpha": 64.64, "beta": 84.81, "gamma": 72.64}, "sites": [["K", "2i", 0.1374, 0.2776, 0.2202], ["Zn", "2i", 0.2595, 0.7321, 0.03], ["H", "2i", 0.1429, 0.7861, 0.4314], ["H", "2i", 0.2034, 0.4209, 0.5703], ["H", "2i", 0.4436, 0.8323, 0.2748], ["H", "2i", 0.4729, 0.7977, 0.542], ["H", "2i", 0.4576, 0.0203, 0.7318], ["P", "2i", 0.0804, 0.1792, 0.7405], ["P", "2i", 0.3799, 0.5488, 0.7452], ["O", "2i", 0.0298, 0.6993, 0.1578], ["O", "2i", 0.0479, 0.9007, 0.3351], ["O", "2i", 0.1615, 0.3122, 0.5608], ["O", "2i", 0.2359, 0.0036, 0.86], ["O", "2i", 0.2594, 0.5655, 0.9068], ["O", "2i", 0.2623, 0.585, 0.5807], ["O", "2i", 0.436, 0.932, 0.3218], ["O", "2i", 0.4747, 0.6546, 0.1865], ["O", "2i", 0.4843, 0.7133, 0.6812]], "relaxed_in": "r²SCAN", "starting_structure": "a measured one from the Crystallography Open Database", "slab": {"atoms": 108, "thickness_A": 21.7, "surface_cell": {"a": 7.81, "b": 7.93, "gamma": 64.6}}}, "values": {"surface_energy_J_per_m2": 0.58, "ionisation_energy_eV": 7.99, "electron_affinity_eV": 2.74, "ionisation_energy_hse06_eV": 8.89, "electron_affinity_hse06_eV": 2.37, "gap_at_face_eV": 4.99, "filled_surface_states_above_valence_top_eV": 0.26, "tensile_surface_stress_averaged_over_directions_N_per_m": -0.2, "outer_atoms_move_out_from_slab_middle_A": {"H": -0.32}}, "ground_state": {"method": "r²SCAN", "program": "dft", "energy_above_hull_meV_per_atom": 0, "magnetic_order": "none"}, "notes_on_the_results": {"notes": ["Relaxing forms new H–O bonds of 1.06 Å.", "It moves H atoms by up to 1.9 Å, so the values are of a face that has rearranged, and may no longer end as it was cut.", "The remaining notes are on the crystal's structure and ground state.", "Learned potentials relaxed some other structures of this formula and put them higher, and DFT didn't calculate them, so one may still be lower."]}, "run_times": {"this_property": ["The learned potential PET-OMat, first guess at the structure, which DFT may not use (36 atoms): 13 s on 4 vCPUs (AMD EPYC).", "The learned potential PET-OMat, screening and relaxations of candidate slabs, 4 runs: from 3.7 min (at most 128 atoms, 1 face) to 32 min (at most 128 atoms, 13 faces) on 16 vCPUs (AMD EPYC), summing to 52 min.", "r²SCAN relaxation in a fixed cell, 6 runs (cell with vacuum): from 39 s (72 atoms, 9 k-points, 10 steps) to 69 s (108 atoms, 9 k-points, 14 steps) on 16 vCPUs (AMD EPYC), summing to 5.5 min.", "r²SCAN single point, 12 runs: from 7 s (36 atoms, 36 k-points) to 32 s (108 atoms, 9 k-points, cell with vacuum) on 16 vCPUs (AMD EPYC), summing to 3.2 min.", "r²SCAN single point with band energies, 4 runs: from 5 s (36 atoms, 3×3×3 k-mesh, bands at 1 k-point) to 63 s (108 atoms, 9 k-points, bands at 20 k-points, cell with vacuum) on 16 vCPUs (AMD EPYC), summing to 3.0 min.", "r²SCAN single point with band energies (36 atoms, 18 k-points, bands at 1 k-point): 19 s on 4 vCPUs (AMD EPYC).", "HSE06 single point, 4 runs: from 20 s (36 atoms, 18 k-points) to 66 s (72 atoms, 4 k-points, cell with vacuum) on 16 vCPUs, summing to 3.4 min.", "Together these used 18 vCPU-hours.", "These runs were for 3 cuts of its faces together."]}}